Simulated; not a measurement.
{"formula": "BiScSe3", "space_group": "P2_1/m", "property": "phonon spectrum", "method": {"name": "harmonic phonons by finite displacements in r²SCAN+rVV10", "program": "The DFT code for the forces and phonopy 4.13 for the interpolation, with our own scripts for the force constants and sums", "known_error": "In our tests of r²SCAN on insulators without moments, the highest optical frequency at Γ, without any longitudinal shift, was typically 1.3% from the measured one (91 crystals) and the entropy at 298 K 1.2% (62), with nine in ten within about 6 and 4%, but one soft polar mode was 30% too low."}, "notes": ["The force constants are from frozen waves at 8 distinct wavevectors, on a superlattice that is at least 7 Å across.", "The LO–TO splitting is from Born charges and ε∞ found by perturbation theory with r²SCAN.", "The optical frequencies at Γ are without the shift of the longitudinal modes.", "On a superlattice under 10 Å across the displacements may be off by 5% or more, since it has few of the long waves on which they rest.", "The sums over the modes are given whether or not the crystal survives to each temperature, and leave out anharmonicity and thermal expansion.", "An instability between the calculated wavevectors could be missed, as could a weak one to a uniform strain.", "The Debye temperature is that of a Debye spectrum with the same mean frequency, and can lie far from the usual one, which rests on the sound waves.", "The dispersion's lines are in the reciprocal axes of the conventional cell, and run from Γ up to the wave that doubles the primitive cell. A point with * is interpolated, which is least sure for the lowest branches, and can make a real mode imaginary. At ζ = 0 the longitudinal modes have their shift for that direction. On a superlattice under 10 Å across, a low mode with * can be off by half or more, as one was in our test of HfVGe.", "Wavevectors q are in the reciprocal axes of the conventional cell.", "The vibrations are calculated without spin–orbit coupling, which can shift them with such heavy atoms.", "The remaining notes are on the crystal's structure and ground state.", "Without spin–orbit coupling, the gap in r²SCAN+rVV10 of a compound of Pb, Bi or Po can be far wider than the real one, as it is in PbTe and Bi₂Te₃.", "With spin–orbit coupling a gap in r²SCAN+rVV10 is usually too narrow, so it needn't be nearer the real one than the gap without."], "structure": {"cell": {"a": 6.723, "b": 3.975, "c": 10.41, "beta": 100.09}, "sites": [["Bi", "2e", 0.1511, 0.25, 0.1483], ["Sc", "2e", 0.2656, 0.25, 0.5148], ["Se", "2e", 0.5364, 0.25, 0.3467], ["Se", "2e", 0.7367, 0.25, 1.0144], ["Se", "2e", 0.9466, 0.25, 0.6388]], "relaxed_in": "r²SCAN+rVV10", "starting_structure": "a calculated one from the Alexandria database"}, "values": {"has_imaginary_modes": false, "highest_frequency_cm-1": 295, "optical_frequencies_at_gamma_cm-1": [36, 43, 47, 58, 68, 84, 95, 95, 114, 116, 119, 121, 122, 138, 139, 139, 149, 168, 175, 182, 184, 187, 189, 195, 209, 267, 276], "highest_longitudinal_frequency_at_gamma_cm-1": 295, "frequencies_at_zone_boundary_cm-1": {"q = (0, 0, 1/2)": [17, 26, 28, 30, 50, 52, 58, 64, 93, 95, 95, 115, 118, 119, 120, 138, 139, 141, 146, 154, 169, 176, 186, 186, 188, 189, 196, 208, 265, 295], "q = (1/2, 0, 1/2)": [25, 27, 27, 46, 46, 61, 68, 69, 79, 89, 105, 105, 116, 119, 121, 133, 138, 140, 146, 148, 171, 175, 178, 185, 188, 188, 222, 228, 260, 272], "q = (1/2, 0, 0)": [29, 31, 41, 44, 46, 57, 62, 79, 87, 88, 102, 102, 118, 119, 119, 127, 140, 140, 146, 153, 167, 174, 179, 187, 188, 188, 225, 226, 269, 269], "q = (1/2, 1/2, 1/2)": [39, 39, 53, 53, 82, 82, 87, 87, 96, 96, 105, 105, 123, 123, 125, 125, 145, 145, 152, 152, 168, 168, 170, 170, 188, 188, 199, 199, 269, 269], "q = (1/2, 1/2, 0)": [40, 40, 57, 57, 75, 75, 91, 91, 95, 95, 103, 103, 122, 122, 127, 127, 145, 145, 152, 152, 167, 167, 172, 172, 189, 189, 198, 198, 269, 269], "q = (0, 1/2, 0)": [42, 42, 54, 54, 75, 75, 88, 88, 108, 108, 110, 110, 121, 121, 130, 130, 148, 148, 154, 154, 164, 164, 167, 167, 195, 195, 220, 220, 247, 247], "q = (0, 1/2, 1/2)": [43, 43, 53, 53, 77, 77, 84, 84, 100, 100, 116, 116, 123, 123, 128, 128, 149, 149, 155, 155, 164, 164, 168, 168, 195, 195, 220, 220, 247, 247]}, "dispersion_cm-1": {"(ζ, 0, 0)": {"ζ = 0": [0, 0, 0, 36, 43, 47, 61, 74, 84, 95, 95, 114, 116, 119, 121, 126, 139, 139, 139, 149, 168, 175, 182, 184, 187, 189, 209, 252, 267, 280], "ζ = 1/4*": [21, 21, 34, 42, 44, 52, 66, 69, 89, 89, 98, 109, 116, 116, 120, 131, 139, 139, 143, 149, 168, 174, 182, 185, 187, 189, 209, 248, 266, 275], "ζ = 1/2": [29, 31, 41, 44, 46, 57, 62, 79, 87, 88, 102, 102, 118, 119, 119, 127, 140, 140, 146, 153, 167, 174, 179, 187, 188, 188, 225, 226, 269, 269]}, "(0, ζ, 0)": {"ζ = 0": [0, 0, 0, 36, 47, 48, 58, 68, 84, 95, 95, 116, 119, 121, 122, 132, 138, 139, 144, 149, 168, 175, 182, 184, 187, 195, 209, 250, 267, 276], "ζ = 1/4*": [19, 33, 35, 63, 63, 75, 79, 85, 87, 105, 109, 115, 116, 122, 131, 132, 137, 146, 146, 153, 165, 165, 172, 175, 198, 201, 211, 242, 248, 256], "ζ = 1/2": [42, 42, 54, 54, 75, 75, 88, 88, 108, 108, 110, 110, 121, 121, 130, 130, 148, 148, 154, 154, 164, 164, 167, 167, 195, 195, 220, 220, 247, 247]}, "(0, 0, ζ)": {"ζ = 0": [0, 0, 0, 36, 43, 47, 60, 84, 95, 95, 96, 114, 116, 119, 121, 132, 139, 139, 149, 154, 168, 176, 184, 187, 189, 191, 195, 209, 267, 295], "ζ = 1/4*": [12, 15, 27, 34, 37, 51, 60, 79, 87, 95, 101, 115, 116, 119, 120, 135, 138, 141, 147, 154, 168, 176, 185, 186, 189, 190, 195, 209, 267, 295], "ζ = 1/2": [17, 26, 28, 30, 50, 52, 58, 64, 93, 95, 95, 115, 118, 119, 120, 138, 139, 141, 146, 154, 169, 176, 186, 186, 188, 189, 196, 208, 265, 295]}}, "density_of_states": {"bin_width_cm-1": 20, "percent_of_modes": [1, 7, 6, 9, 10, 11, 13, 11, 11, 9, 4, 2, 4, 3, 0]}, "mean_frequency_cm-1": 132, "mean_frequency_by_element_cm-1": {"Bi": 75, "Sc": 192, "Se": 131}, "debye_temperature_of_the_mean_frequency_K": 254, "widest_gap_cm-1": 0, "zero_point_energy_meV_per_atom": 24.6, "vibrational_free_energy_meV_per_atom": {"50 K": 23, "100 K": 17, "200 K": -8, "298 K": -44, "600 K": -200, "1000 K": -466}, "vibrational_entropy_J_per_K_mol_atoms": {"50 K": 6.4, "100 K": 16.4, "200 K": 30.9, "298 K": 40.2, "600 K": 57.3, "1000 K": 70.0}, "isochoric_heat_capacity_J_per_K_mol_atoms": {"50 K": 10.2, "100 K": 18.3, "200 K": 22.8, "298 K": 24.0, "600 K": 24.7, "1000 K": 24.9}, "isochoric_specific_heat_at_298_K_J_per_g_K": 0.244, "mean_on_site_force_constant_N_per_m": {"Bi": 97, "Sc": 109, "Se": 90}, "rms_displacement_along_one_axis_at_298_K_Å": {"Bi": 0.131, "Sc": 0.107, "Se": 0.11}, "rms_displacement_along_one_axis_at_0_K_Å": {"Bi": 0.039, "Sc": 0.049, "Se": 0.045}, "rms_displacement_by_axis_at_298_K_Å": {"Bi": {"a": 0.142, "b": 0.11, "c": 0.141}, "Sc": {"a": 0.1, "b": 0.098, "c": 0.12}, "Se": {"a": 0.104, "b": 0.1, "c": 0.125}}}, "ground_state": {"method": "r²SCAN+rVV10", "program": "dft", "energy_above_hull_meV_per_atom": 35, "magnetic_order": "none"}, "notes_on_the_results": {"notes": ["The zone's boundary is listed only where a wave doubles the cell. The softest mode there has 55% of its kinetic energy on Se, 34% on Bi and 11% on Sc.", "The spectrum has no gap wider than 6 cm⁻¹."]}, "run_times": {"this_property": ["r²SCAN+rVV10 single point (10 atoms, 96 k-points): 25 s on 4 vCPUs (AMD EPYC).", "r²SCAN+rVV10 single point, 82 runs: from 11 s (10 atoms, 96 k-points) to 65 s (20 atoms, 48 k-points) on 16 vCPUs (AMD EPYC), summing to 38 min.", "r²SCAN DFPT permittivity and Born charges with their ground state (10 atoms, 80 k-points, further k-points of its own for the field's response): 34 s on 16 vCPUs (AMD EPYC).", "phonopy, phonon spectrum and thermal properties from given force constants (10 atoms): 3 s on 4 vCPUs (Intel Xeon).", "phonopy, phonon density of states from given force constants (10 atoms): 2 s on 4 vCPUs (Intel Xeon).", "phonopy, phonon dispersion from given force constants (10 atoms): 1 s on 4 vCPUs (Intel Xeon).", "Together these used 10 vCPU-hours."]}}